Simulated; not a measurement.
{"title": "Electromigration: the electrons' wind on dissolved Ag as it jumps into a vacancy of W", "method": "Plane-wave PAW DFT, at 570 eV with a Fermi–Dirac smearing of 0.1 eV and no spin–orbit coupling, in a cell of 64 sites at the cold lattice. r²SCAN relaxed this named jump's ends, from shaken starts, and its path, by a nudged elastic band of five images, and searched its start and top for lower electronic states. Other routes through the crystal weren't searched here. On a spline through that band, and with no further relaxation, 9 images (half of them by symmetry) gave self-consistent Hamiltonians on 5×5×5 k-points, which the program projected on s, p and d orbitals on 2×2×2. The highest energy is that of a parabola through the top three. The wind is from our own script, and not from that program. It sets each Hamiltonian into the infinite crystal, solves for the scattered waves at the Fermi level (broadened by 0.06 eV) to all orders, fills them as a current would with one relaxation time for all, and sums their work on the atom and its yielding neighbours. Between images it interpolates the Hamiltonians by a cubic, and takes more points of that wherever the force peaks. PBEsol, RPBE and LAK take the same path, scaled to each one's own volume of the crystal, and start from the same spin state. This is a jump in the bulk, whereas atoms in a thin line mostly move along its boundaries and faces. LAK's energies aren't given.", "our tests": "From cells of 64 sites to ones of 108 or 125, r²SCAN's K changed by 1 to 11% for the own atoms of Al, Cu and Mo, by 9 µΩ·cm (over half of a value near zero) for Rh's, and by 40% for Ni in NiAl. From about 100 sites to twice as many, it changed by 7% for that jump and by 4% for one of Al in CuAl2. Twice as many images changed it by 2% or less for Mn in Cu and Nb in Al3Nb, by 3 and 12 µΩ·cm (17% and nearly all, of values near zero) for Ir in IrAl and Rh in RhSi, and by 6 to 48% for Co in Cu, Rh, Ir, W and Co2Si, whose electronic state seems to switch on the way. A band of 11 images changed it by at most 5% in five crooked jumps, and twice the broadening raised Mo's by 11%. On unrelaxed jumps in PBEsol, a rough second route through the program's own linear response gave the force at the top within about 15% in Cu and Al and 35% in Mo. The single relaxation time is untested, and matters most where electrons and holes nearly cancel.", "lab check": "This method missed its lab check. Against 14 firmly measured effective charges times resistivities, nearly all in noble or simple metals, the main method had the wrong sign in 1 (sodium, whose cold cell distorted), and erred by a factor of 1.7 on average, with a wrong sign counted as tenfold. Against 14 less certain ones it had the wrong sign in 4, and the factor was 3.3. In transition metals its sign was wrong in 3 of 4. Most measurements include the direct force, and laboratories differ severalfold. We found none for Ru, Mo, Rh, Ir, W or a compound.", "host": {"formula": "W", "structure": "bcc", "space group": "Im-3m (229)", "a, b and c in r²SCAN, Å": [3.169, 3.169, 3.169]}, "jump": {"sites": "from the W site to another", "length, Å": 2.74, "in units of a, b and c": [0.5, 0.5, 0.5]}, "result": {"about": "K is the current's work over the whole jump, divided by the jump's length, the charge e and the current density. It's negative where the atom is pushed along the electrons' flow, towards the anode, and K over the metal's resistivity is the wind's part of this jump's effective charge Z*. The field's direct force isn't in it. An element's measured Z* combines all the jumps that carry it through the crystal, and a solute's also has the flow of vacancies around it.", "the wind's coefficient K, in µΩ·cm, for a current along the jump": {"r²SCAN": -97, "PBEsol": -73, "RPBE": -83, "LAK": -115}, "K with the Fermi level 0.05 eV lower and higher, in r²SCAN": [-105, -84], "direction": "As calculated, with the current along the jump, the wind pushes it along the electrons' flow in each method, and their range is 46% of their mean. K's real sign may be the opposite, since this method often had the wrong sign against the few, uncertain measurements in transition metals.", "the size of its mean force at 10 MA/cm², in r²SCAN, eV/µm": 0.097, "the highest energy over the start, with no current, eV": {"r²SCAN": 0.72, "PBEsol": 0.62, "RPBE": 0.58}, "rates": {"about": "The common logarithm of (kT/h) exp(−E/kT), per second, for this jump once the vacancy is there, with the highest energy as E. The prefactor is assumed, so it may be a power of ten or two off. In our tests, larger cells changed such barriers by up to 7%, or by up to about 2.5 powers of ten at 105 °C.", "105 °C": {"r²SCAN": 3.3, "PBEsol": 4.6, "RPBE": 5.2}, "400 °C": {"r²SCAN": 7.8, "PBEsol": 8.5, "RPBE": 8.8}}}, "along the path, in r²SCAN": {"the atom's progress along the jump at each image, Å": [0.26, 0.53, 0.81, 1.09, 1.37, 1.66, 1.93, 2.21, 2.49], "energy at each image, eV": [0.0, 0.1, 0.34, 0.6, 0.72, 0.6, 0.34, 0.1, 0.0], "K in each stretch between images, µΩ·cm": [-189, -161, -84, -44, -44, -84, -160, -190], "its nearest atoms in r²SCAN, Å": {"at the start": ["3 W at 2.73", "3 W at 2.84", "3 W at 2.99", "1 W at 3.02"], "at the top": ["6 W at 2.70"]}, "the whole defect's resistivity, µΩ·cm per at.%": {"by our script, with Ziman's formula, along the jump": {"at the start": 16.9}}}, "series": ["The electrons' wind on dissolved Ag in conductors for wiring", "The electrons' wind on atoms that jump 2.74 Å into a vacancy of W"], "structures, in r²SCAN": {"crystal": {"primitive vectors, Å": [[-1.5845, 1.5845, 1.5845], [1.5845, -1.5845, 1.5845], [1.5845, 1.5845, -1.5845]], "atoms, Å": ["W 0 0 0"], "supercell, in primitive vectors": [[4, 0, 0], [0, 4, 0], [0, 0, 4]]}, "the jump's two sites, Å": [[0.0, 0.0, 0.0], [1.5845, 1.5845, 1.5845]], "the atom and its nearest at the start, from its first site": ["Ag 0.149 0.149 0.149", "W 1.617 1.617 -1.622", "W -1.621 1.617 1.616", "W 1.617 -1.622 1.618", "W 1.597 -1.574 -1.575", "W -1.576 -1.574 1.598", "W -1.577 1.598 -1.578", "W 3.137 0.021 0.023", "W 0.022 0.021 3.137", "W 0.021 3.139 0.021", "W -1.592 -1.593 -1.591", "W -3.146 -0.003 -0.003", "W -0.003 -0.003 -3.147", "W -0.003 -3.148 -0.002", "W 3.146 3.145 0.004", "W 0.004 3.145 3.145", "W 3.148 0.003 3.148"], "the atom and its nearest at the top, from its first site": ["Ag 0.792 0.792 0.792", "W 1.607 1.608 -1.646", "W 3.23 -0.023 -0.022", "W -1.646 1.608 1.607", "W -0.023 -0.024 3.23", "W 1.61 -1.646 1.609", "W -0.025 3.23 -0.025", "W -1.538 -1.537 1.565", "W 3.122 3.122 0.019", "W 0.02 3.122 3.122", "W 1.565 -1.537 -1.538", "W -1.54 1.565 -1.54", "W 3.124 0.019 3.125", "W 1.587 4.733 1.586", "W -0.003 -3.149 -0.002", "W -3.15 -0.003 -0.003", "W 4.734 1.587 1.587", "W 1.588 1.587 4.735", "W -0.003 -0.003 -3.15", "W 3.166 3.166 3.166", "W -1.582 -1.582 -1.581"]}, "run_times": ["r²SCAN relaxation of the perfect crystal (1 atoms): 5 s on 8 vCPUs (AMD EPYC).", "r²SCAN relaxations and nudged elastic band in the DFT code (63 atoms): 3,236 s on 16 vCPUs (AMD EPYC).", "r²SCAN single points along a jump, with their models in local orbitals, in the DFT code (63 atoms): 1,426 s on 16 vCPUs (AMD EPYC 9755).", "PBEsol stresses of the perfect crystal, for its volume, in the DFT code (1 atoms): 7 s on 8 vCPUs (AMD EPYC).", "PBEsol single points along a jump, with their models in local orbitals, in the DFT code (63 atoms): 746 s on 16 vCPUs (Intel Xeon).", "RPBE stresses of the perfect crystal, for its volume, in the DFT code (1 atoms): 7 s on 8 vCPUs (AMD EPYC).", "RPBE single points along a jump, with their models in local orbitals, in the DFT code (63 atoms): 2,010 s on 16 vCPUs (Intel Xeon).", "LAK stresses of the perfect crystal, for its volume, in the DFT code (1 atoms): 7 s on 8 vCPUs (AMD EPYC).", "LAK single points along a jump, with their models in local orbitals, in the DFT code (63 atoms): 750 s on 16 vCPUs (AMD EPYC).", "r²SCAN residual resistivity in the DFT code (63 atoms): 169 s on 16 vCPUs (AMD EPYC 9755)."]}